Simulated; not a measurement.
{"formula": "Ag3Zn", "space_group": "P6_3/mmc", "property": "optical response and colour of a metal", "method": {"name": "r²SCAN", "program": "dft", "known_error": "In our tests on 21 metals, its reflectance near 633 nm missed the measured one by 4 percentage points in the median, but by 19 to 28 in copper, TiN and AuAl₂, and in an earlier test by 38 in VN."}, "notes": ["The spectrum is that of independent particles, without local fields or spin–orbit coupling. The free electrons' damping isn't calculated, but taken as 0.1 eV. The transitions between bands are smeared by 0.1 eV, and their lifetimes, which would smooth peaks and dips, are left out.", "A reflectance is a flat surface's at normal incidence, and the colour is that of its mirror reflection in daylight. They and ε are means over polarisations. The film is free-standing and has that mean ε, and the sunlight is AM1.5G. The sphere is far smaller than the wavelength, and a value for a range is a mean over photon energy.", "r²SCAN puts the filled d bands of Ag too high, so any transitions from them begin too low, in a true metal by some tenths of an eV.", "The lowest plasmon is taken as the first energy at which ε₁ rises through zero with an ε₂ under 2, or under 5 if that zero is sharp."], "structure": {"cell": {"a": 5.723, "c": 4.64}, "sites": [["Ag", "6h", 0.8313, 0.6626, 0.25], ["Zn", "2c", "1/3", "2/3", 0.25]], "relaxed_in": "r²SCAN", "starting_structure": "a calculated one from the Materials Project"}, "values": {"unscreened_plasma_energy_of_free_electrons_eV": 8.31, "least_unscreened_plasma_energy_over_polarisations_eV": 7.81, "polarisation_of_plasmon_and_onset": "along c", "lowest_plasmon_eV": null, "interband_onset_eV": null, "reflectance_percent": {"450 nm": 80, "550 nm": 92, "633 nm": 92, "650 nm": 92}, "permittivity_at_633_nm": {"ε1": -22, "ε2": 4.7}, "interband_ε2": {"0.5 eV": 36, "0.75 eV": 24, "1 eV": 39, "1.25 eV": 16, "1.5 eV": 8.0, "2 eV": 3.5, "3 eV": 2.8, "5 eV": 4.1}, "plasmonic_quality_−ε1/ε2_at_633_nm": 4.7, "colour_CIELAB": {"L*": 96, "a*": -2, "b*": 8, "C*": 8}, "sunlight_absorbed_by_an_opaque_piece_percent": 11, "daylight_through_a_10_nm_film_percent": 43, "width_of_hyperbolic_range_eV": 0.0, "absorption_of_a_small_sphere_in_water_um2_per_um3": {"400 to 700 nm": 23, "700 to 1350 nm": 0.98}, "mean_interband_ε2_from_800_to_2500_nm": 24}, "ground_state": {"method": "r²SCAN", "program": "dft", "energy_above_hull_meV_per_atom": 17, "magnetic_order": "none"}, "notes_on_the_results": {"notes": ["The free electrons' plasma energy is 8.31 eV (7.8 across c and 9.2 along c). The plasmon is given for light polarised along c, where the crystal conducts best. That polarisation's ε₁ first rises through zero at 7.10 eV, but with an ε₂ of 2.2 that is too damped to count as a plasmon. With such a loss a zero counts only if its width is under a fifth of its energy, and this one's width is 4.89 eV. That polarisation has no plasmon up to 20 eV.", "Up to 8 eV, the mean ε₂ of the transitions between bands has local peaks of 39 at 1.0 eV and 4.2 at 4.7 eV. For light polarised along c, the ε₂ of the transitions between bands is already over 1 at 0.3 eV, the lowest energy that is looked at, so no onset is given. But it falls under 1 higher up. Counting only energies below 5 eV, it stays there longest from 1.31 eV, and that stretch ends at 2.40 eV.", "At 633 nm, depending on the polarisation, it reflects 91% across c and 96% along c, a contrast of 6 points by the unrounded values.", "Between 0.5 and 5 eV, a small sphere of it in water absorbs with its most prominent peak at 3.38 eV, where its cross-section for each volume is 131 μm² per μm³ and ε is −3.6 + 2.3i for the polarisation that absorbs most. The sphere's plasmon needs ε₁ near −3.5 and a small ε₂.", "From 7.10 eV to 7.24 eV, ε₁ is negative for one polarisation and positive for another, and that is the widest of several such stretches. But to count as hyperbolic it has to be larger in size than ε₂ in both, and no such range is 0.05 eV wide. Within that stretch it comes nearest at 7.15 eV, where ε is −0.05 + 2.2i across c and 0.04 + 2.3i along c."]}, "run_times": {"this_property": ["r²SCAN single point with independent-particle optics (8 atoms, 640 k-points, 110 bands, k·p interpolation between the k-points): 72 s on 4 vCPUs (AMD EPYC)."]}}